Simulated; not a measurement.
{"material": "amorphous Ge₂₂Si₁₄Se₅₂Te₁₂", "family": "infrared chalcogenide glasses", "design": {"base": "Se", "second": "Si", "second_percent": 14, "third": "Te", "third_percent": 12, "fourth": "Ge", "fourth_percent": 22}, "nominal_atomic_percent": {"Ge": 22.0, "Se": 52.0, "Si": 14.0, "Te": 12.0}, "method": "A learned potential (a NEP) cooled 6 melts of about 100 atoms (starting temperature 1200 K) at 0.7 K/ps, under 0.3 GPa, and another, PET-MAD, annealed them. r²SCAN+rVV10 then relaxed each glass's atoms and volume at 0 K. The melts were cooled under a load, which was chosen to bring six trial glasses near their measured densities. So fast a quench leaves more disorder than a real glass has, and the composition may really crystallise or unmix. VASP then calculated the cells in r²SCAN+rVV10 at one k-point, without spin. A cell counts as relaxed if no force is over 0.15 eV/Å. A learned potential proposes how the ions follow a strain or a field, and directions in which it slides are pinned. That can leave one cell's modulus a fifth too high. The moduli are Voigt's averages, an upper bound. Neighbours are counted within 0.4 Å of the sum of their covalent radii but not across four-membered rings, and their means are over the atoms. The mean bond length averages each kind of bond's median. The formation energy is from the elements' crystals and molecules, whose runs had their own cutoff and k-meshes, with no correction. The electrons' responses are plain r²SCAN's. The spectrum is of independent electrons on a finer mesh, with the empty bands raised by HSE06's shift. Tauc's line is fitted where α is 100,000 to 400,000 per cm. The index is at 1550 nm, from that spectrum alone. The index leaves out the defects' absorption, below the Tauc gap or under 0.25 eV in r²SCAN. A nearly gapless cell's index can be a fifth from the others'.", "check_against_measurements": {"summary": "Against measurements on chalcogenide films and glasses, this method's mean error, and its root-mean-square error in a change, were: density 3% low and 4% (32 cases, and 1 with no value); Young's modulus 14% low and 20% (32 cases); index 7% high and 11% (18 cases); dielectric constant κ 4% high and 24% (8 cases, and 2 with no value); Tauc gap 22% low and 29% (27 cases). Over amorphous materials of all sorts, they were 1% high and 2% for 50 bond lengths, and 1% high and 13% for 53 coordination numbers. Between like materials the Tauc gap did no better than predicting no change. There were too few cases to judge dielectric constant κ. No formation energy or thermal conductivity was compared.", "properties": {"density": {"bar": "met", "least_change_taken_as_resolved": "10%"}, "Young's modulus": {"bar": "missed, with an error in a change of 20%, against a bar of 13% and 44% for predicting no change", "least_change_taken_as_resolved": "22%"}, "refractive index": {"bar": "missed, with an error in a change of 11%, against a bar of 3.5% and 22% for predicting no change", "least_change_taken_as_resolved": "13%"}, "mean bond length": {"bar": "missed, with an error in a change of 2.7% among films, against a bar of 2% and 22% for predicting no change", "least_change_taken_as_resolved": "4%"}, "mean coordination number": {"bar": "missed, with an error in a change of 13% (15% among films), against a bar of 10% and 69% for predicting no change", "least_change_taken_as_resolved": "17%"}}, "failed": {"Tauc gap, between like materials": "an error in a change of 29%, against a bar of 9% and 24% for predicting no change"}}, "remarks": ["Tauc's line is fitted to the cells' mean r²SCAN spectrum of independent electrons, raised by that much, where α is 100,000 to 400,000 cm⁻¹."], "density_g_per_cm3": {"mean": 4.1, "standard_error": 0.031, "cells": 6}, "youngs_modulus_gpa": {"mean": 16.266, "standard_error": 1.152, "cells": 6}, "refractive_index": {"mean": 2.624, "standard_error": 0.036, "cells": 4}, "static_dielectric_constant": {"mean": 9.706, "standard_error": 0.373, "cells": 4}, "tauc_gap_ev": {"mean": 1.345, "standard_error": 0.064, "cells": 4}, "mean_coordination": {"mean": 2.703, "standard_error": 0.006, "cells": 6}, "mean_bond_length_angstrom": {"mean": 2.402, "standard_error": 0.002, "cells": 6}, "formation_energy_ev_per_atom": {"mean": -0.227, "standard_error": 0.003, "cells": 6}, "reuss_lower_bound_on_youngs_modulus_gpa": 13.089, "neighbours": {"Ge": {"Ge": {"number": 0.258, "median_distance_angstrom": 2.572}, "Se": {"number": 2.47, "median_distance_angstrom": 2.399}, "Te": {"number": 0.894, "median_distance_angstrom": 2.638}}, "Se": {"Ge": {"number": 1.045, "median_distance_angstrom": 2.399}, "Si": {"number": 1.016, "median_distance_angstrom": 2.288}, "Te": {"number": 0.022, "median_distance_angstrom": 2.6}}, "Si": {"Se": {"number": 3.774, "median_distance_angstrom": 2.288}, "Te": {"number": 0.226, "median_distance_angstrom": 2.531}}, "Te": {"Ge": {"number": 1.639, "median_distance_angstrom": 2.638}, "Se": {"number": 0.097, "median_distance_angstrom": 2.6}, "Si": {"number": 0.264, "median_distance_angstrom": 2.531}, "Te": {"number": 0.194, "median_distance_angstrom": 2.797}}}, "spectrum": {"note": "Near and below the gap it includes the defect states that so fast a quench leaves.", "photon_energy_ev": [0.3, 0.8, 1.3, 1.8, 2.3, 2.8, 3.3, 3.8, 4.3], "epsilon_2": [0.0, 0.059, 0.418, 1.562, 2.549, 3.902, 4.901, 5.768, 6.781]}, "notes_on_the_results": {"remarks": ["HSE06's highest filled and lowest empty levels at Γ, which may be a defect's, lie 1.26, 0.83, 1.20, 0.94 eV apart in the cells. It puts the six levels on each side of the gap 0.47 eV further apart, on average, than r²SCAN does.", "The cells' own indices are 2.561, 2.629, 2.722, 2.580, and those cells' mean density is 4.097 g/cm³."]}, "run_times": ["melt and quench on a learned NEP in LAMMPS, and an anneal on PET-MAD-S 1.6, 6 runs (100 atoms): 958 to 1,168 s each on 4 vCPUs (AMD EPYC).", "r²SCAN+rVV10 relaxation in VASP, 6 runs (100 atoms): 623 to 1,052 s each on 16 vCPUs (AMD EPYC, Intel Xeon).", "r²SCAN response to a field in VASP, 4 runs (100 atoms): 1,238 to 2,096 s each on 16 vCPUs (AMD EPYC, Intel Xeon).", "r²SCAN+rVV10 force constants in VASP, 4 runs (100 atoms): 446 to 753 s each on 16 vCPUs (AMD EPYC, Intel Xeon).", "r²SCAN+rVV10 elastic constants in VASP, 6 runs (100 atoms): 613 to 1,453 s each on 16 vCPUs (AMD EPYC, Intel Xeon).", "HSE06 levels in VASP, 4 runs (100 atoms): 160 to 297 s each on 16 vCPUs (AMD EPYC, Intel Xeon).", "r²SCAN optical spectrum in VASP, 4 runs (100 atoms): 328 to 536 s each on 16 vCPUs (Intel Xeon)."]}